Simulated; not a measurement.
{"step": "AlH(Me-amd)* → AlH* + Me-amd*", "abbreviations": {"Me-amd": "N,N'-dimethylacetamidinate, C4H9N2"}, "face": "Ir(111)", "about": "Part of a network of reactions for the thermal atomic layer deposition of Ir on itself. The slab was cut from the crystal at rev-vdW-DF2's lattice (a = 3.859 Å), and is 11.1 Å thick, with its lowest 67% of atoms held. In rev-vdW-DF2's tests of this slab with Cl, CO and an adatom, a finer k-mesh than the energies' moved an energy of adsorption by up to 0.02 eV (1.0%), a wider cell (where the site was the same) by 0.05 eV (2.3%), and more held layers by 0.06 eV (2.9%), where the percentages are of those energies' mean size.", "method": "Plane-wave PAW DFT in our DFT code. rev-vdW-DF2 made the structures and vibrations, from starts that learned potentials proposed, and r²SCAN+rVV10, optB88-vdW and RPBE are single points on those structures. optB88-vdW is close kin to rev-vdW-DF2, so their agreement shows little, and RPBE has no dispersion, so it binds large fragments too weakly. A star marks what is adsorbed. Each fragment is alone in its cell on a clean face, where a film that grows is crowded and rough. Energies are electronic, with no zero-point energy unless they say so. The slab is Ir96, with its lowest 64 atoms held, in a cell of 1.03 nm² by 30 Å, with a dipole correction. Its k-mesh is 2×2 shifted for structures and 3×3 shifted for energies, which are extrapolated from a Gaussian smearing of 0.2 eV. Each energy had a search for lower electronic states. rev-vdW-DF2's also tested for a magnet, and the other methods have spin only where it found one. Wavenumbers are with the slab held still, so by the reduced mass the stretch of a bond to one of its atoms is too low, by up to about half where that atom is much the lighter. Reactants and products are each at their lowest found, and apart, from runs that aren't among those timed here. Atoms count as bonded within 1.22 times the sum of their covalent radii plus 0.1 Å, and hollows of different stacking aren't told apart.", "search": "The learned potential PET-MAD began 32 scans, and refined the lowest, which it also tried at 24 other places. Another learned potential climbed from 32 copies of the lowest tops. A second search began from a low pose of AlH(Me-amd)* that DFT had relaxed. DFT tried 1 of the lowest paths, and a lower one may exist. Moves between sites and conformers are taken to be faster than the step. One calculator jumped between all these structures, which is the likely cause of any warning on its trajectory's energy.", "known_errors": ["Against 15 barriers of small molecules on Ru, Rh, Ir and NiAl, derived from measurements (three are those of functionals that match molecular beams, one of them RPBE), the mean absolute error was 0.41 eV (46% of the mean size) in rev-vdW-DF2, 0.50 (55%) in r²SCAN+rVV10, 0.35 (39%) in optB88-vdW and 0.16 (18%) in RPBE. On average rev-vdW-DF2 put the 7 from the gas 0.56 eV (77%) too low, the 5 splittings on the surface 0.29 eV (31%) too low and the 3 recombinations 0.28 eV (22%) too high. In rev-vdW-DF2, 29 differences between them of over 0.2 eV (0.87 on average) were 58% off, and 86% had the right sign. So rev-vdW-DF2 missed our pass mark (0.2 eV and 25%, with differences under 50% off and 85% right in sign). RPBE met it. Trends between faces are barely tested. No measured case had a halogen, a precursor or a large ligand, or was on Mo or a silicide.", "In all 26 whole reactions that were checked against tabulated enthalpies (of metal halides, carbonyls and RuO₄), all four methods put the way from the gaseous precursor to the film too far uphill, by a mean 1.6 to 1.9 eV a molecule (47% to 57% of the mean size). Their spread doesn't show this error, and how it's shared among the steps is unknown.", "A random 162 steps were searched again on PET-MAD alone, about three times as hard and from another seed. In rev-vdW-DF2 its top was over 0.1 eV lower (about 14% of a typical barrier) in 24, and that much higher in 11. Only 10 of the lower ones were converged saddles that lead to the products, and those were at most 0.5 eV lower.", "As a test of the program alone, VASP made r²SCAN+rVV10 single points on the same structures for 1099 steps of smaller fragments without spin. Its barriers differed from our DFT code's by a mean 0.004 eV (0.6% of their mean size), and by at most 0.03."], "outcome": "The top is a saddle that was converged on DFT's forces, with a negative curvature along its mode. DFT relaxations from its two sides gave the structures before and after it. Those could stop at 0.05 eV/Å, so either may be a shelf and no true minimum.", "top_above_the_reactants_eV": {"rev-vdW-DF2": 0.69, "r²SCAN+rVV10": 0.73, "optB88-vdW": 0.72, "RPBE": 1.53, "range": "0.84 eV, 92% of their mean size (0.04 eV without RPBE)"}, "reaction_energy_eV": {"rev-vdW-DF2": 0.52, "r²SCAN+rVV10": 0.53, "optB88-vdW": 0.56, "RPBE": 1.26, "range": "0.74 eV, 103% of their mean size (0.04 eV without RPBE)", "signs": "agree"}, "rates": {"about": "By transition-state theory, at kT/h over the highest in free energy of the top and the two sides, with no tunnelling, diffusion or count of equivalent paths. Where two fragments meet, a constant is per site, and is to be multiplied by both coverages. The adsorbate's atoms vibrate harmonically on a rigid slab, with imaginary modes and those under 50 cm⁻¹ raised to that, which understates the entropy of what is loosely bound.", "°C": [200, 300, 400], "forward": {"rev-vdW-DF2_zero_point_change_to_the_top_eV": 0.01, "rev-vdW-DF2_prefactor_over_the_top_at_300_°C_per_s": "1.8e+10", "log10_rate_constant_per_s": {"rev-vdW-DF2": [2.9, 4.1, 5.0], "r²SCAN+rVV10": [2.5, 3.8, 4.7], "optB88-vdW": [2.6, 3.9, 4.8], "RPBE": [-6.1, -3.3, -1.3], "range": [9.0, 7.4, 6.3], "range_without_RPBE": [0.4, 0.3, 0.3]}}, "backward": {"rev-vdW-DF2_zero_point_change_to_the_top_eV": 0.0, "rev-vdW-DF2_prefactor_over_the_top_at_300_°C_per_s": "1.7e+12", "log10_rate_constant_per_s": {"rev-vdW-DF2": [10.4, 10.7, 10.9], "r²SCAN+rVV10": [10.1, 10.5, 10.7], "optB88-vdW": [10.5, 10.8, 11.0], "RPBE": [9.3, 9.8, 10.2], "range": [1.2, 1.0, 0.8], "range_without_RPBE": [0.4, 0.3, 0.3]}}}, "in_rev-vdW-DF2": {"apart": {"AlH(Me-amd)*": "Al to 3 Ir; H to 1 Ir", "AlH*": "Al to 3 Ir", "Me-amd*": "N to 1 Ir (×2)"}, "along_the_path": {"before": {"eV_against_the_top_on_the_structures_mesh": -0.13, "parting_Al1–N12_Å": 2.07, "bonded": "Al to 3 Ir; N to 1 Ir (×2)"}, "top": {"eV_against_the_top_on_the_structures_mesh": 0.0, "parting_Al1–N12_Å": 2.58, "bonded": "Al to 3 Ir; N to 1 Ir (×2)"}, "after": {"eV_against_the_top_on_the_structures_mesh": -0.11, "parting_Al1–N12_Å": 3.31, "bonded": "Al to 3 Ir; N to 1 Ir (×2)"}}, "at_the_top": {"bonds_to_the_slab_Å": {"Al1–Ir(s)": [2.43, 2.45, 2.85], "N6–Ir(s)": [2.07], "N12–Ir(s)": [2.1]}, "own_bonds_Å": {"C2–N6": 1.47, "N6–C7": 1.33, "C7–C8": 1.51, "C7–N12": 1.36, "N12–C13": 1.47, "Al1–H17": 1.59}, "bader_charge_e": 1.03, "bader_charges_e": {"Al1": 2.01, "C2": 0.32, "N6": -1.06, "C7": 0.99, "C8": 0.02, "N12": -1.1, "C13": 0.3}, "work_function_eV": {"clean": 5.75, "with_it": 4.23}, "d_band_centre_of_the_bonded_atoms_when_clean_eV": -2.13, "largest_move_of_a_slab_atom_Å": 0.11, "wavenumbers_cm-1": "140i 57 79 106 114 149 188 202 228 249 272 278 306 356 400 428 467 502 526 554 625 815 961 1003 1015 1071 1078 1098 1125 1127 1325 1354 1369 1391 1404 1416 1421 1427 1441 1464 1499 1839 2898 2906 2954 2955 2961 2993 2996 3020 3091", "structure_Å": "Al1 0.00 0.00 1.98; C2 -0.46 4.60 2.95; H3 -1.20 5.39 3.16; H4 0.34 5.06 2.35; H5 -0.01 4.24 3.88; N6 -1.06 3.51 2.17; C7 -1.73 2.57 2.82; C8 -2.07 2.73 4.28; H9 -1.89 3.75 4.63; H10 -3.13 2.51 4.44; H11 -1.48 2.04 4.90; N12 -2.14 1.42 2.20; C13 -3.03 0.53 2.96; H14 -4.05 0.93 3.01; H15 -3.08 -0.44 2.43; H16 -2.64 0.33 3.97; H17 0.14 -0.08 3.57; Ir(s) 1.81 -1.07 0.05; Ir(s) 0.49 1.33 0.00; Ir(s) -0.96 -1.11 0.03; Ir(s) -0.94 3.67 0.11; Ir(s) -2.31 1.32 0.11"}}, "doubts": ["Some of these results are doubtful; see the notes after them."], "notes_on_the_results": {"doubts": ["AlH(Me-amd)* is 0.38 eV higher in rev-vdW-DF2 in the lowest pose found with no bond past the usual limit."]}, "run_times": ["a search for a fragment's poses with the learned potential PET-MAD (113 atoms): 898 s on 16 vCPUs (AMD EPYC).", "a search for a step's saddles with the learned potential PET-MAD, 2 runs (113 atoms): 1,307 to 2,942 s each on 16 vCPUs (AMD EPYC, Intel Xeon).", "rev-vdW-DF2 search for a saddle and its ends in our DFT code, with the learned potential PET-MAD choosing the steps, 2 runs (113 atoms): 730 to 853 s each on 16 vCPUs (AMD EPYC, Intel Xeon).", "rev-vdW-DF2 relaxation of a slab in our DFT code (96 atoms): 58 s on 16 vCPUs (AMD EPYC).", "rev-vdW-DF2 single point on a slab in our DFT code, with a search for lower electronic states, 3 runs (96 to 113 atoms): 37 to 1,982 s each on 16 vCPUs (AMD EPYC, Intel Xeon).", "r²SCAN+rVV10 single point on a slab in our DFT code, with a search for lower electronic states, 2 runs (96 to 113 atoms): 274 to 276 s each on 16 vCPUs (AMD EPYC).", "optB88-vdW single point on a slab in our DFT code, with a search for lower electronic states, 2 runs (96 to 113 atoms): 70 to 88 s each on 16 vCPUs (AMD EPYC).", "RPBE single point on a slab in our DFT code, with a search for lower electronic states, 2 runs (96 to 113 atoms): 52 to 68 s each on 16 vCPUs (AMD EPYC).", "searches for saddles and their ends with a learned potential, and not DFT (113 atoms): 19 s on one shared H100.", "rev-vdW-DF2 force constants of an adsorbate by finite differences in our DFT code, 3 runs (113 atoms): 790 to 2,860 s each on 16 vCPUs (AMD EPYC, Intel Xeon)."]}